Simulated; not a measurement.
{"material": "amorphous Hf₆₀Al₄₀ oxynitride with 41% N", "nominal_atomic_percent": {"Al": 16.04, "Hf": 24.06, "N": 24.56, "O": 35.34}, "how_its_cells_were_made": "The learned potential PET-MAD-S 1.6 cooled 6 melts of about 99 atoms (starting temperature 3900 to 4300 K) at 85 to 280 K/ps, with its pressure corrected to DFT's, to 45% of their starting temperature, and then to 300 K in a few ps. VASP, in r²SCAN+rVV10 without spin, then relaxed each glass's atoms and volume at 0 K. Springs kept the hot anions from pairing. So fast a quench leaves more disorder than a real glass has, and the composition may really crystallise or unmix.", "cell": "Number 3 of 6. One cell's values scatter about the glass's.", "atoms_in_the_cell": {"Al": 15, "Hf": 25, "N": 25, "O": 35}, "structure": {"method": "A learned potential's quench, last relaxed in r²SCAN+rVV10 by our DFT code.", "cubic_cell_side_angstrom": 10.555, "positions_angstrom": {"Al": [[3.66, 5.87, 0.92], [9.57, 7.16, 0.82], [8.94, 5.08, 2.55], [4.42, 5.27, 8.8], [3.36, 7.41, 3.66], [7.95, 1.18, 6.4], [2.29, 4.74, 3.61], [7.14, 1.0, 9.19], [0.32, 0.87, 5.71], [2.16, 7.94, 9.04], [10.09, 9.41, 8.11], [5.26, 9.86, 4.12], [10.08, 1.86, 8.48], [1.92, 5.93, 6.18], [9.37, 10.28, 0.37]], "Hf": [[9.11, 2.44, 2.8], [1.6, 0.97, 10.38], [4.72, 7.22, 6.43], [1.21, 4.12, 0.59], [10.4, 7.24, 4.34], [0.53, 9.82, 2.8], [3.42, 8.87, 1.03], [6.76, 8.22, 9.58], [10.21, 3.81, 5.84], [6.85, 5.08, 0.05], [2.3, 9.43, 5.72], [4.07, 10.23, 8.67], [5.91, 0.26, 1.32], [6.44, 7.47, 2.38], [6.04, 3.29, 2.53], [8.14, 10.41, 3.81], [2.13, 3.5, 8.01], [7.06, 3.82, 7.79], [4.29, 2.79, 10.49], [3.04, 1.41, 2.93], [5.07, 1.23, 6.33], [7.41, 5.54, 5.18], [4.42, 4.31, 5.59], [9.75, 6.2, 8.34], [7.7, 8.56, 6.49]], "N": [[5.08, 9.41, 10.5], [2.13, 2.46, 1.24], [0.71, 5.0, 7.31], [9.66, 0.64, 2.0], [9.63, 9.05, 4.09], [8.55, 8.04, 8.42], [7.59, 7.09, 0.65], [5.95, 5.31, 6.64], [0.6, 2.28, 6.93], [5.64, 3.92, 9.22], [9.28, 1.61, 4.92], [8.28, 2.07, 8.16], [4.36, 7.23, 2.1], [1.55, 0.33, 4.33], [5.85, 0.44, 8.05], [3.33, 5.87, 4.7], [10.33, 0.26, 9.43], [3.42, 5.52, 7.25], [6.7, 9.4, 2.76], [4.09, 8.59, 4.9], [6.79, 10.35, 5.39], [7.77, 3.96, 1.59], [3.21, 1.52, 9.27], [4.7, 1.92, 1.81], [3.0, 4.49, 9.88]], "O": [[2.29, 5.27, 1.95], [8.79, 10.22, 7.02], [1.33, 7.54, 5.74], [7.66, 6.2, 3.25], [8.14, 5.07, 9.08], [2.36, 9.55, 9.82], [1.71, 8.09, 3.19], [6.61, 2.54, 6.18], [3.32, 8.3, 7.73], [10.33, 5.95, 10.28], [10.14, 8.79, 0.94], [8.9, 4.24, 4.16], [0.54, 7.85, 8.45], [7.22, 1.58, 2.83], [0.85, 5.07, 4.65], [10.33, 3.87, 2.04], [4.25, 10.05, 2.51], [2.04, 10.43, 1.55], [3.42, 0.13, 6.8], [5.42, 6.52, 9.68], [2.79, 7.16, 10.49], [5.07, 4.65, 1.25], [3.73, 2.84, 6.78], [5.92, 4.32, 4.19], [0.63, 2.87, 9.53], [6.26, 1.75, 10.51], [4.57, 0.97, 4.41], [8.63, 4.64, 6.67], [7.67, 10.17, 10.36], [6.01, 8.23, 7.62], [10.01, 6.49, 2.42], [6.47, 7.41, 5.15], [0.68, 10.01, 6.8], [9.0, 6.96, 5.81], [3.07, 3.22, 3.98]]}}, "density": {"method": "The volume that VASP's r²SCAN+rVV10 gave after the learned potential's quench.", "known_error": "It was 4% from the measured density (root mean square) in 45 oxide glasses and dense films.", "g_per_cm3": 8.16}, "thermal_conductivity": {"method": "Calculated by the harmonic theory of Allen and Feldman, in r²SCAN+rVV10 without spin, by our plane-wave PAW DFT code. That relaxed the cell's atoms again at its volume, to 0.003 eV/Å, and found its force constants by perturbation theory, at 500 eV and Γ. They were interpolated to 4×4×4 wavevectors, with the long-ranged forces of the Born charges. A mode's diffusivity sums its couplings to the others by the heat flux, and we gave that sum's delta function a Gaussian's standard deviation of 1.3 meV, which is four spacings of the lower half of the modes. The modes have Bose–Einstein statistics, and the structure is frozen at every temperature. Anharmonicity, the long free paths of sound waves, any electrons' heat and a film's interfaces are left out.", "known_error": "It usually reads low, and it failed its check on films. For about 55 bulk oxide glasses at room temperature, it gave a median 0.8 of the measured value, and 0.65 to 1.1 for eight in ten. About a quarter of those were measured as diffusivities, which we multiplied by our own heat capacities. For 19 oxide and nitride films the median was 0.8 too, but that range was 0.5 to 1.6, and it predicted the changes between one laboratory's films no better than assuming none. In–Zn and In–Ga–Zn oxides read 0.45 to 0.75, and no oxide of Hf or Zr could be checked. Other temperatures are nearly unchecked, and the cold values can be much lower still, as Si₃N₄'s was at 100 K.", "at_300_k_w_per_m_k": 0.793, "along_x_y_and_z_at_300_k_w_per_m_k": [0.767, 0.794, 0.817], "by_temperature_w_per_m_k": {"100 K": 0.346, "150 K": 0.497, "200 K": 0.622, "250 K": 0.72, "300 K": 0.793, "400 K": 0.887, "500 K": 0.942, "600 K": 0.975}}, "dielectric_response": {"method": "Perturbation theory in r²SCAN+rVV10 by our DFT code, on a shifted 2×2×2 mesh, with the ions' part from the harmonic modes at Γ. One soft mode can dominate that part in a cell.", "known_error": "These weren't themselves checked against measurements. In 356 oxide cells both constants were a median 2% above those of a method in VASP, whose static constant erred by about 25% against measured oxides. That one was 1.6 to 1.8 times too high for five of nine films with much La or Zr, and only 0.4 to 0.6 of the four highest measured constants, those of Nb₂O₅, SrTa₂O₆, LaLuO₃ and a bismuth borate.", "electronic_dielectric_constant": 5.07, "static_dielectric_constant": 19.3, "mean_born_charges_e": {"Al": 2.93, "Hf": 4.75, "N": -3.0, "O": -2.5}}, "notes_on_the_results": {"remarks": ["1 of the 6 melts showed Bragg peaks at first, and ended amorphous only when cooled again, faster."]}, "run_times": ["r²SCAN+rVV10 relaxation, perturbation theory with a field and Allen–Feldman sums in our DFT code (100 atoms): 475 s on 16 vCPUs (AMD EPYC)."]}